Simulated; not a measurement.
{"formula": "Cs3TlCe2Te6", "space_group": "C2/m", "property": "electric field gradients and quadrupole couplings", "method": {"name": "r²SCAN+rVV10", "program": "dft", "known_error": "In our tests on 74 crystals, 83 quadrupole couplings of various elements lay typically 10% from the measured ones, and within 25% four times in five, though small ones can be far off."}, "notes": ["The gradients are for atoms at rest. Vzz is the tensor's principal value of largest size. A coupling is the size of eQVzz/h, for the isotope's tabulated quadrupole moment Q (Stone, IAEA, INDC(NDS)-0833, 2021). A site's number counts its element's sites in the structure's order.", "Spin–orbit coupling is left out, which can move the gradients at and beside Tl, Ce and Te. In our tests it moved some heavy elements' by next to nothing, and Bi's in Bi₂Se₃ by over half.", "We haven't compared a gradient at Tl with measurement, so the known error doesn't cover it.", "The remaining notes are on the crystal's structure and ground state.", "r²SCAN leaves the 4f electron of trivalent Ce at the Fermi level, which can make an insulator a metal. A partly filled 4f shell has several states in r²SCAN, and a calculation can end in one that is up to 0.1 eV per atom above the lowest."], "caution": "Some of these results are doubtful; see the notes after them.", "values": {"sites": {"Cs1": {"Vzz_1e21_V_per_m2": -9.77, "asymmetry": 0.27, "Vzz_axis": "along c", "isotope": "133Cs", "quadrupole_coupling_size_MHz": 0.81, "highest_NQR_line_MHz": 0.172}, "Cs2": {"Vzz_1e21_V_per_m2": -8.79, "asymmetry": 0.08, "Vzz_axis": "at 41° to its shortest bond (to Te)", "isotope": "133Cs", "quadrupole_coupling_size_MHz": 0.729, "highest_NQR_line_MHz": 0.156}, "Tl": {"Vzz_1e21_V_per_m2": -2.96, "asymmetry": 0.81}, "Ce": {"Vzz_1e21_V_per_m2": null}, "Te1": {"Vzz_1e21_V_per_m2": 4.27, "asymmetry": 0.35}, "Te2": {"Vzz_1e21_V_per_m2": 3.59, "asymmetry": 0.29}}}, "structure": {"cell": {"a": 8.171, "b": 14.063, "c": 9.098, "beta": 107}, "sites": [["Cs", "2a", 0, 0, 0], ["Cs", "4g", 0, 0.3481, 0], ["Tl", "2d", 0, 0.5, 0.5], ["Ce", "4h", 0, 0.1685, 0.5], ["Te", "4i", 0.2012, 0, 0.6874], ["Te", "8j", 0.2477, 0.3185, 0.6971]], "relaxed_in": "r²SCAN+rVV10", "starting_structure": "a calculated one from the Alexandria database"}, "ground_state": {"method": "r²SCAN+rVV10", "program": "dft", "energy_above_hull_meV_per_atom": 65, "magnetic_order": "none"}, "notes_on_the_results": {"notes": ["In 10²¹ V/m², Vzz comes out as +2.28 (asymmetry 0.25) at Ce. That isn't given as a value, since the f shell may be partly filled, and this calculation can't be relied on for which of its orbitals are filled.", "Where the asymmetry is near 1, Vzz's sign and axis say little.", "The remaining notes are on the crystal's structure and ground state.", "In r²SCAN+rVV10, a gap as narrow as this crystal's is often half the real one, or less.", "Its Ce comes out tetravalent, with no moment, which is doubtful in a compound without N, O, F or Cl: in our tests Ce was trivalent in all 30 such compounds that had a gap and a measured structure, though most of their formulas ask for that. So the real crystal, if it exists, may have moments on Ce, and then a narrower gap or none, whatever the method's usual error."]}, "run_times": {"this_property": ["r²SCAN+rVV10 single point with electric field gradients (12 atoms, 100 k-points): 51 s on 16 vCPUs (Intel Xeon)."]}}